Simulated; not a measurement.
{"formula": "LaCuP", "space_group": "P6_3/mmc", "property": "relaxed structure and formation energy", "method": {"name": "r²SCAN", "program": "dft", "known_error": "On compounds other than oxides and halides in our tests, it missed measured formation enthalpies by 0.06 eV per atom and volumes by 1.6% on average. Its competing phases and elements may have used any of our builds. Put on one zero, their energies agreed within 0.13 meV per atom in nine of ten, but about one magnetic run in fifty ended in another state."}, "notes": ["A learned potential took the relaxation's first steps, and DFT finished it. No distortion of lower symmetry was looked for, except any that an order of spins or orbitals brings, so the crystal may be unstable against one.", "The hull is built from a list of measured and predicted phases of these elements, in the same method. Most of those were relaxed by a learned potential and then loosely by DFT, which in a few left the potential's cell as it was.", "In our tests the cohesive energies of 22 transition metals missed by 0.4 eV per atom on average, and a compound carries its elements' errors in proportion.", "The states at the Fermi level are averaged over about 0.1 eV.", "The formation energy is relative to double hcp La, fcc Cu and black P (measured enthalpies usually start from red P or else from white P, which lies higher).", "Our list of phases has no other structure of this formula, so none was compared."], "values": {"formation_energy_eV_per_atom": -1.13, "energy_above_hull_meV_per_atom": 86, "cohesive_energy_eV_per_atom": 4.87, "band_gap_eV": 0.0, "states_at_fermi_level_per_eV_per_atom": 0.75, "unenhanced_sommerfeld_coefficient_mJ_per_K2_per_mol_of_atoms": 1.76, "density_g_per_cm3": 6.45, "volume_Å3_per_atom": 20.02, "magnetic_order": "none", "dimensions_of_bonding": 3, "is_polar": false, "nearest_neighbours_Å": {"Cu–P": 2.32, "La–Cu": 3.16}, "neighbours": {"La": "6 Cu at 3.16 Å, 6 P at 3.16 Å and 6 La at 4.02 Å [LaP₆ octahedron, angles 79 to 101°]", "Cu": "3 P at 2.32 Å and 6 La at 3.16 Å [CuP₃ trigonal plane]", "P": "3 Cu at 2.32 Å and 6 La at 3.16 Å [PCu₃La₆ tricapped trigonal prism]"}, "lowest_mixture_of_other_formulas": [{"formula": "LaP", "space_group": "Fm-3m", "share_of_atoms": 0.667, "formation_energy_eV_per_atom": -1.823, "structure_is_from": "the Materials Project"}, {"formula": "Cu", "share_of_atoms": 0.333}], "energy_above_that_mixture_meV_per_atom": 86}, "structure": {"cell": {"a": 4.021, "c": 8.579}, "sites": [["La", "2a", 0, 0, 0], ["Cu", "2c", "1/3", "2/3", 0.25], ["P", "2d", "1/3", "2/3", 0.75]], "relaxed_in": "r²SCAN", "before_relaxation": {"source": "a calculated one from the Alexandria database", "space_group": "P6_3/mmc", "cell": {"a": 4.042, "c": 8.521}, "sites": [["La", "2a", 0, 0, 0], ["Cu", "2c", "1/3", "2/3", 0.25], ["P", "2d", "1/3", "2/3", 0.75]]}}, "notes_on_the_results": {"notes": ["Through its 6 P, La shares faces with 2 La, edges with 6 La and 6 Cu, and corners with 12 La (La–P–La 137°) and 6 Cu. Through its 3 P, Cu shares edges with 6 La, and corners with 6 La and 6 Cu (Cu–P–Cu 120°).", "The relaxed crystal is itself among the listed phases, one from Alexandria.", "Weak moments appear on a coarse mesh of k-points, but not on the finest."]}, "run_times": {"relaxation_and_ground_state": ["The learned potential PET-MAD, first guess at the structure, which DFT may not use (6 atoms): 9 s on 4 vCPUs (AMD EPYC).", "r²SCAN single point, 10 runs: from 4 s (6 atoms, 108 k-points, spin-polarised) to 16 s (6 atoms, 864 k-points, spin-polarised) on 4 vCPUs (AMD EPYC), summing to 81 s.", "r²SCAN single point, 2 runs (12 atoms, 200 k-points, spin-polarised, light settings): 16 to 25 s each on 16 vCPUs (Intel Xeon).", "r²SCAN relaxation (6 atoms, 405 k-points, spin-polarised, 4 steps): 9 s on 16 vCPUs (Intel Xeon).", "r²SCAN single point with band energies (6 atoms, 500 k-points, bands at 158 k-points): 6 s on 4 vCPUs (AMD EPYC).", "Together these used 20 vCPU-minutes."]}}